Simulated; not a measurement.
{"formula": "SnSeS", "space_group": "P6_3mc", "property": "one free layer's structure and bands, and the energy to peel it off the crystal", "method": {"name": "r²SCAN+rVV10, with HSE06 for the gap that is marked so", "program": "dft", "known_error": "In our tests its exfoliation energies lay within the wide scatter of measurements for three crystals and 35% under the one measurement for a fourth, the gaps of 11 monolayers were on average a fifth narrower than tunnelling spectra give on a substrate (which itself narrows them), and the ionisation energies of three dichalcogenides were within 0.15 eV of the usual values on a substrate, so that with the narrow gaps their affinities came out 0.4 to 0.6 eV too large, while wide-gap BN's ionisation energy was 1.5 eV too small. Those tests were all without HSE06."}, "notes": ["A layer's two faces differ, and the crystal's layers all point one way, so the free layer's energy includes that of the field across it, which the crystal lacks.", "The layer is polar, so its ionisation energies and affinities are for its lower face and then its upper one, by the heights in its structure.", "The layer's other figures leave out spin–orbit coupling.", "The shortest contact between the crystal's layers is Se–S.", "The layer was relaxed with about 14 Å of vacuum between its images, keeping its symmetry, and wasn't tested for distortions or unstable vibrations. Its cell is converged to about 0.3% by its stress, with any steps made between relaxations in fixed cells.", "The space group and the ground state are the bulk crystal's, as are the sizes of the errors in the later notes, though their warnings about the method hold for the layer too.", "The remaining notes are on the crystal's structure and ground state.", "With spin–orbit coupling a gap in r²SCAN+rVV10 is usually too narrow, so it needn't be nearer the real one than the gap without."], "caution": "Some of these results are doubtful; see the notes after them.", "structure": {"free_layer": {"layer_group_in_its_standard_setting": "p3m1", "cell": {"a": 3.737, "b": 3.737, "gamma": 120.0}, "columns": ["element", "x", "y", "height_Å"], "atoms": [["Sn", 0.6667, 0.3333, 0.076], ["Se", 0.3333, 0.6667, -1.52], ["S", 0.0, 0.0, 1.52]], "relaxed_in": "r²SCAN+rVV10"}, "bulk_crystal": {"cell": {"a": 3.743, "c": 12.249}, "sites": [["Sn", "2b", "1/3", "2/3", 0], ["Se", "2b", "1/3", "2/3", 0.3701], ["S", "2a", 0, 0, 0.1184]], "relaxed_in": "r²SCAN+rVV10", "starting_structure": "a calculated one from the Open Quantum Materials Database"}}, "values": {"exfoliation_energy_meV_per_Å2": 16.5, "exfoliation_energy_meV_per_atom": 67, "exfoliation_energy_from_a_better_stacking_meV_per_Å2": 16.9, "layer_band_gap_eV": 1.31, "layer_gap_is_direct": false, "layer_least_direct_gap_eV": 1.74, "layer_valence_top_at": "Γ", "layer_conduction_bottom_at": "M", "layer_band_gap_hse06_eV": 1.73, "layer_band_gap_with_spin_orbit_eV": 1.17, "layer_ionisation_energy_eV": [6.37, 6.68], "layer_electron_affinity_eV": [5.07, 5.37], "layer_step_in_vacuum_level_eV": 0.3, "layer_magnetic_order": "none", "layer_thickness_between_outermost_nuclei_Å": 3.04, "layer_strain_when_freed_percent": -0.2, "layer_spacing_in_the_crystal_Å": 6.12, "shortest_contact_between_layers_Å": 3.76}, "ground_state": {"method": "r²SCAN+rVV10", "program": "dft", "energy_above_hull_meV_per_atom": 15, "magnetic_order": "none"}, "notes_on_the_results": {"notes": ["By an estimate from runs of rigid layers, the crystal would gain 0.4 meV/Å² by sliding its layers to another stacking.", "Where the edges lie is less sure than the gap, since other valleys may come close.", "In HSE06, by the DFT code, at the same positions and without spin–orbit coupling or a dipole correction, the layer's gap is 1.73 eV, indirect by 0.47 eV. The crystal's gap in HSE06 is 1.44 eV.", "In the DFT code's r²SCAN+rVV10, with no dipole correction, the layer's gap is 1.17 eV with spin–orbit coupling and 1.31 eV without.", "The remaining notes are on the crystal's structure and ground state.", "Another structure of this formula, one from OQMD in space group Pmn2_1, lies 10 meV per atom below the crystal.", "At its size, the gap in r²SCAN+rVV10 is typically 20 to 40% too narrow, by our tests, and can be under half the real one."]}, "run_times": {"this_property": ["r²SCAN+rVV10 single point, 8 runs: from 5 s (3 atoms, 36 k-points, cell with vacuum) to 14 s (6 atoms, 108 k-points) on 4 vCPUs (AMD EPYC), summing to 63 s.", "r²SCAN+rVV10 relaxation in a fixed cell, 3 runs (3 atoms, 36 k-points, cell with vacuum, 4 steps): 9 s each on 4 vCPUs (AMD EPYC), summing to 27 s.", "r²SCAN+rVV10 single point with band energies, 4 runs (3 atoms, 36 k-points, cell with vacuum): from 6 s (bands at 8 k-points) to 9 s (bands at 38 k-points) on 4 vCPUs (AMD EPYC), summing to 31 s.", "HSE06 single point with band energies, 2 runs: 14 s (3 atoms, 98 k-points, bands at 1 k-point, cell with vacuum) and 24 s (6 atoms, 147 k-points, bands at 3 k-points) on 16 vCPUs (AMD EPYC).", "r²SCAN+rVV10+SOC single point with band energies (3 atoms, 36 k-points, bands at 10 k-points, cell with vacuum): 13 s on 4 vCPUs (AMD EPYC).", "r²SCAN+rVV10+SOC single point with band energies (3 atoms, 36 k-points, with a search for the band edges over many further k-points, cell with vacuum): 8 s on 16 vCPUs (AMD EPYC).", "Together these used 21 vCPU-minutes."]}}